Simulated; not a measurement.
{"formula": "InGa2As3", "space_group": "Cc", "property": "surface energy and band edges", "of": {"face": "(1 1 0)", "terminations": ["half a plane of As, with In at 0.76 Å beneath it as cut", "half a plane of As, with In at 0.25 Å and As at 1.09 Å beneath it as cut"]}, "method": {"name": "r²SCAN+rVV10 on a slab", "program": "dft"}, "notes": ["The cut leaves half of one plane on each side, and a face that ends in a whole plane can have very different values.", "The cut breaks 6.1 In–As (2.60 to 2.62 Å) and 4.0 Ga–As (2.44 to 2.47 Å) bonds per nm², for the two new faces together.", "The slab's two sides differ, so its energy and stress are their means, and any pair of numbers is in the order of the terminations.", "The slab is bare and stoichiometric. A learned potential (PET-OMat) chose its cut."], "caution": "Some of these results are doubtful; see the notes after them.", "structure": {"cell": {"a": 7.085, "b": 12.295, "c": 7.073, "beta": 109.27}, "sites": [["In", "4a", 0, 0.086, 0], ["Ga", "4a", 0.0003, 0.417, -0.0001], ["Ga", "4a", 0.4992, 0.246, -0.0006], ["As", "4a", 0.364, 0.4071, 0.1102], ["As", "4a", 0.3675, 0.2399, 0.6302], ["As", "4a", 0.3918, 0.0817, 0.1321]], "relaxed_in": "r²SCAN+rVV10", "starting_structure": "a calculated one from the Alexandria database", "slab": {"atoms": 72, "thickness_A": 17.6, "surface_cell": {"a": 7.1, "b": 14.15, "gamma": 80.5}}}, "values": {"mean_surface_energy_J_per_m2": null, "ionisation_energy_eV": null, "electron_affinity_eV": null}, "ground_state": {"method": "r²SCAN+rVV10", "program": "dft", "energy_above_hull_meV_per_atom": 11, "magnetic_order": "none"}, "notes_on_the_results": {"notes": ["As cut, the slab has an electric field inside, from a polar cut or from charge that passes between its sides, and it wasn't relaxed. Another termination of this face needn't have one. Such a field tilts a slab's levels, and makes its energy depend on its thickness. So its figures are unreliable, and none is given as a value.", "The remaining notes are on the crystal's structure and ground state.", "At its size, the gap in r²SCAN+rVV10 is typically 20 to 40% too narrow, by our tests, and can be under half the real one."], "on_the_method": {"known_error": "None applies, since it gives no value."}}, "run_times": {"this_property": ["The learned potential PET-OMat, first guess at the structure, which DFT may not use (12 atoms): 11 s on 4 vCPUs (AMD EPYC).", "The learned potential PET-OMat, screening and relaxations of candidate slabs, 5 runs (at most 128 atoms): from 69 s (1 face) to 4.3 min (14 faces) on 16 vCPUs, summing to 11 min.", "r²SCAN+rVV10 relaxation in a fixed cell (24 atoms, 16 k-points, cell with vacuum, 4 steps): 2.0 min on 4 vCPUs (Intel Xeon 6975P-C).", "r²SCAN+rVV10 single point, 3 runs: from 17 s (12 atoms, 96 k-points) to 1.8 min (24 atoms, 16 k-points, cell with vacuum) on 4 vCPUs, summing to 3.0 min.", "r²SCAN+rVV10 relaxation in a fixed cell, 3 runs (cell with vacuum): from 44 s (60 atoms, 4 k-points, 4 steps) to 2.5 min (96 atoms, 4 k-points, 4 steps) on 16 vCPUs (AMD EPYC), summing to 4.1 min.", "r²SCAN+rVV10 single point, 25 runs: from 15 s (12 atoms, 112 k-points) to 5.2 min (72 atoms, 40 k-points, cell with vacuum) on 16 vCPUs (AMD EPYC), summing to 42 min.", "r²SCAN+rVV10 single point, 3 runs: from 21 s to 32 s (both of those: 12 atoms, 96 k-points) on 4 vCPUs (AMD EPYC), summing to 84 s.", "r²SCAN+rVV10 single point with band energies, 2 runs (cell with vacuum): 54 s (36 atoms, 16 k-points, bands at 20 k-points) and 4.8 min (96 atoms, 9 k-points, bands at 12 k-points) on 16 vCPUs (AMD EPYC).", "r²SCAN+rVV10 single point with band energies (12 atoms, 4×4×4 k-mesh, bands at 1 k-point): 19 s on 4 vCPUs (AMD EPYC).", "HSE06 single point with band energies (12 atoms, 4×4×4 k-mesh, bands at 2 k-points): 58 s on 16 vCPUs (AMD EPYC).", "HSE06 single point, 2 runs (cell with vacuum): 72 s (24 atoms, 9 k-points) and 4.8 min (60 atoms, 4 k-points) on 16 vCPUs (AMD EPYC).", "Together these used 19 vCPU-hours.", "These runs were for 8 cuts of its faces together."]}}